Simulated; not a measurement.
{"formula": "C15H11Br2MnN3", "space_group": "C2/c", "property": "orbital make-up of the electronic states", "method": {"name": "r²SCAN+rVV10, with Löwdin's projections of the states", "program": "our DFT code", "known_error": "In our tests on 61 crystals, our DFT code and VASP agreed within 0.05 eV on a centre and 1 point on a share nine times in ten, but another choice of orbitals often changes a share by 10 to 60% of itself, and typically moves a centre by 0.1 eV, or by 0.3 for an early metal's d and 0.7 for a metal's p."}, "notes": ["Our DFT code projects the states on free atoms' orbitals, made orthogonal by Löwdin's method, and our own script averages over energy, so counts and shares are approximate.", "A shell's centre is the mean energy of the middle 80% of its filled states, over all its element's atoms, and its marks are the means around their 10% and 90% points. Its count includes its share of the bonds, so a formally empty shell has one too.", "What a shell has below the lowest energy that is counted, as in the 2s bands of N, O and F, is left out, so its count can be short.", "Energies are from the valence-band top, and states are counted down to −12 eV. A shell may have gaps between its marks, so its centre is a mean and needn't be a level. Weight in a distant band can pull a mark far out, and the centre too.", "The shares of the highest filled and the lowest empty state are means over any states that are degenerate with them. Those within 0.3 eV can differ, since a flatter band nearby can outweigh that state.", "The rest of the states lies in shells that aren't named, such as most elements' outer s, or in no orbital, as between the atoms. Most metals' empty p shells aren't projected on, so their neighbours' counts and shares take in part of that weight.", "These states are calculated without spin–orbit coupling, which would split Br 4p.", "The remaining notes are on the crystal's structure and ground state.", "Without a U, the gap in r²SCAN+rVV10 of a compound with moments on an open d shell can be several times too narrow.", "r²SCAN+rVV10 can choose the wrong magnetic order, or give one to a crystal that really has none."], "caution": "The crystal's structure or ground state is in some doubt; see the notes after the results.", "values": {"filled_shells": {"Mn 3d": {"electrons_per_atom": 5.2, "centre_eV": -2.13, "lower_mark_eV": -3.9, "upper_mark_eV": -0.4}, "C 2p": {"electrons_per_atom": 2.6, "centre_eV": -5.94, "lower_mark_eV": -9.5, "upper_mark_eV": -2.6}, "N 2p": {"electrons_per_atom": 3.4, "centre_eV": -5.31, "lower_mark_eV": -9.4, "upper_mark_eV": -2.7}, "H 1s": {"electrons_per_atom": 0.6, "centre_eV": -6.83, "lower_mark_eV": -9.7, "upper_mark_eV": -4.4}, "Br 4p": {"electrons_per_atom": 5.7, "centre_eV": -2.09, "lower_mark_eV": -3.3, "upper_mark_eV": -1.1}}, "shares_within_0.3_eV_of_the_valence_band_top_percent": {"Mn 3d": 54, "N 2p": 22, "Br 4p": 10, "C 2p": 4, "H 1s": 2, "the rest": 9}, "shares_within_0.3_eV_of_the_conduction_band_bottom_percent": {"C 2p": 63, "N 2p": 27, "Mn 3d": 4, "Br 4p": 1, "the rest": 4}, "shares_of_the_highest_filled_state_percent": {"Mn 3d": 54, "N 2p": 22, "Br 4p": 10, "C 2p": 4, "H 1s": 2, "the rest": 9}, "shares_of_the_lowest_empty_state_percent": {"C 2p": 61, "N 2p": 28, "Mn 3d": 6, "Br 4p": 1, "the rest": 5}}, "structure": {"cell": {"a": 16.834, "b": 9.374, "c": 11.434, "beta": 127.38}, "sites": [["Mn", "4e", 0, 0.2458, 0.25], ["C", "4e", 0, 0.72, 0.25], ["C", "8f", 0.0496, 0.0574, 0.7105], ["C", "8f", 0.0499, 0.206, 0.707], ["C", "8f", 0.1019, 0.0348, 0.1724], ["C", "8f", 0.1362, 0.2672, 0.149], ["C", "8f", 0.1575, 0.0181, 0.6289], ["C", "8f", 0.1938, 0.2226, 0.1062], ["C", "8f", 0.2048, 0.0775, 0.0966], ["N", "4e", 0, 0.0131, 0.25], ["N", "8f", 0.0919, 0.176, 0.1819], ["H", "4e", 0, 0.6045, 0.25], ["H", "8f", 0.087, 0.2633, 0.6703], ["H", "8f", 0.124, 0.3798, 0.1551], ["H", "8f", 0.1633, 0.1317, 0.6182], ["H", "8f", 0.2275, 0.3019, 0.08], ["H", "8f", 0.2493, 0.0369, 0.0642], ["Br", "8f", 0.1251, 0.3901, 0.4733]], "relaxed_in": "r²SCAN+rVV10", "starting_structure": "a measured one from the Crystallography Open Database"}, "ground_state": {"method": "r²SCAN+rVV10", "program": "our DFT code", "energy_above_hull_meV_per_atom": 187, "magnetic_order": "antiferromagnetic", "kind_of_order_is_decided_in_this_method": false}, "notes_on_the_results": {"notes": ["The remaining notes are on the crystal's structure and ground state.", "Its volume ends 5% smaller than in the measured structure from which it began. The calculation leaves out thermal and zero-point expansion.", "The magnetic order is undecided, since the lowest states are too close to rank with confidence.", "The gap depends on the order: in r²SCAN+rVV10 and on the same k-points, another state, with a net moment of 5.0 μB per formula unit, has a gap that is 0.09 eV narrower."]}, "run_times": {"this_property": ["Our DFT code, r²SCAN+rVV10 single point with density of states (64 atoms, 4×4×4 k-mesh, 8×8×8 k-mesh for the density of states, spin-polarised): 16 min on 16 vCPUs (Intel Xeon)."]}}